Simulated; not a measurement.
{"formula": "Ta14VW", "space_group": "Cmmm", "property": "magnetic ground state among collinear orders", "method": {"name": "r²SCAN", "program": "dft", "known_error": "On metals of V to Ni other than oxides and halides in our tests, it told rightly whether a magnet has a net moment or is an antiferromagnet in 82 of 96, made strong magnets' net moments 14% too large on average, and gave moments to 13 of 22 that have no magnetic order. Its competing phases and elements may have used any of our builds. Put on one zero, their energies agreed within 0.13 meV per atom in nine of ten, but about one magnetic run in fifty ended in another state."}, "notes": ["The moments are spins alone, and a site's is that within a sphere whose radius is about 0.4 of its atom's shortest bond.", "A label such as Ta3 counts that element's sites, in the structure's order.", "The values with spin–orbit coupling rest on a further run, with no atom moved and the spins started along c. All the others leave it out.", "Plain r²SCAN's moments in the antiferromagnetic metals that we tested were about right where the measured ones are large, but 1 to 2 μB too high where those are about 2 μB or less. Plain r²SCAN also gives moments, small or large, to many metals that have no magnetic order."], "caution": "Some of these results are doubtful; see the notes after them.", "structure": {"cell": {"a": 6.549, "b": 9.296, "c": 9.293}, "sites": [["Ta", "2a", 0, 0, 0], ["Ta", "2b", 0.5, 0, 0], ["Ta", "4e", 0.25, 0.25, 0], ["Ta", "4f", 0.25, 0.25, 0.5], ["Ta", "8n", 0, 0.2516, 0.2491], ["Ta", "8o", 0.2483, 0, 0.259], ["V", "2c", 0.5, 0, 0.5], ["W", "2d", 0, 0, 0.5]], "relaxed_in": "r²SCAN", "starting_structure": "a calculated one from the Alexandria database"}, "values": {"magnetic_order": "antiferromagnetic", "kind_of_order_is_decided_in_this_method": true, "net_moment_μB_per_formula_unit": 0.0, "site_moments_μB": {"Ta3": [0.05, -0.05, 0.0], "Ta5": [0.05, -0.05], "V": [1.54, -1.54]}, "with_spin_orbit": {"sizes_of_spin_moments_μB": {"V": 1.55}}, "without_it_on_the_same_k_points": {"sizes_of_spin_moments_μB": {"V": 1.55}}, "list_of_orders": [{"order": "the ground state's order (spins opposed in half of the V–V pairs at 5.69 Å and none at 9.27 Å)", "energy_meV_per_magnetic_atom": -11.8}, {"order": "parallel spins", "energy_meV_per_magnetic_atom": 0}, {"order": "spins opposed in half of the V–V pairs at 5.69 Å and all at 9.27 Å", "energy_meV_per_magnetic_atom": 0.0}, {"order": "spins opposed in none of the V–V pairs at 5.69 Å and all at 9.27 Å", "energy_meV_per_magnetic_atom": 6.8}, {"order": "spins opposed in all of the V–V pairs at 5.69 Å and all at 9.27 Å", "energy_meV_per_magnetic_atom": 13.7}]}, "ground_state": {"method": "r²SCAN", "program": "dft", "energy_above_hull_meV_per_atom": 30}, "notes_on_the_results": {"notes": ["By their coarse meshes of k-points, the list's energies can be several meV off.", "Spins are opposed in half of the V–V pairs at 5.69 Å and in all at 6.55 Å. The spins form alternating (110) layers, 5.4 Å apart.", "This is the lowest state found from seven collinear starts. The list's distances and energies, per V, are from rougher runs with fewer k-points, on the structure relaxed from parallel spins. With the two compared states relaxed and with the full k-points, this state lies 13.1 meV per V below parallel spins. The list leaves out further states, from +19.3 up."]}}